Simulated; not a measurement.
{"formula": "ScPd14Au", "space_group": "P4/mmm", "property": "electric field gradients and quadrupole couplings", "method": {"name": "r²SCAN", "program": "our DFT code", "known_error": "These runs use's own PAW data, which differ from the ground state's."}, "notes": ["The gradients are for atoms at rest. Vzz is the tensor's principal value of largest size. A coupling is the size of eQVzz/h, for the isotope's tabulated quadrupole moment Q (Stone, IAEA, INDC(NDS)-0833, 2021). A site's number counts its element's sites in the structure's order.", "Spin–orbit coupling is left out, which can move the gradients at and beside Au. In our tests it moved some heavy elements' by next to nothing, and Bi's in Bi₂Se₃ by over half."], "caution": "Some of these results are doubtful; see the notes after them.", "structure": {"cell": {"a": 5.557, "c": 7.905}, "sites": [["Sc", "1a", 0, 0, 0], ["Pd", "1b", 0, 0, 0.5], ["Pd", "1d", 0.5, 0.5, 0.5], ["Pd", "2e", 0, 0.5, 0.5], ["Pd", "2f", 0, 0.5, 0], ["Pd", "8r", 0.2483, 0.2483, 0.2509], ["Au", "1c", 0.5, 0.5, 0]], "relaxed_in": "r²SCAN", "starting_structure": "a calculated one from the Alexandria database"}, "values": {"sites": {"Sc": {"Vzz_1e21_V_per_m2": -0.91, "asymmetry": 0.0, "isotope": "45Sc", "quadrupole_coupling_size_MHz": 4.83, "highest_NQR_line_MHz": 1.03}, "Pd1": {"Vzz_1e21_V_per_m2": -3.26, "asymmetry": 0.0, "isotope": "105Pd", "quadrupole_coupling_size_MHz": 52.0, "highest_NQR_line_MHz": 15.6}, "Pd2": {"Vzz_1e21_V_per_m2": -3.8, "asymmetry": 0.0, "isotope": "105Pd", "quadrupole_coupling_size_MHz": 60.6, "highest_NQR_line_MHz": 18.2}, "Pd3": {"Vzz_1e21_V_per_m2": 0.74, "asymmetry": 0.29, "isotope": "105Pd", "quadrupole_coupling_size_MHz": 11.8, "highest_NQR_line_MHz": 3.47}, "Pd4": {"Vzz_1e21_V_per_m2": 7.97, "asymmetry": 0.21, "isotope": "105Pd", "quadrupole_coupling_size_MHz": 127, "highest_NQR_line_MHz": 37.8}, "Pd5": {"Vzz_1e21_V_per_m2": 2.28, "asymmetry": 0.87, "isotope": "105Pd", "quadrupole_coupling_size_MHz": 36.4, "highest_NQR_line_MHz": 9.83}, "Au": {"Vzz_1e21_V_per_m2": 2.43, "asymmetry": 0.0, "Vzz_axis": "along c", "isotope": "197Au", "quadrupole_coupling_size_MHz": 32.1, "highest_NQR_line_MHz": 16.1}}}, "ground_state": {"method": "r²SCAN", "program": "our DFT code", "energy_above_hull_meV_per_atom": 8, "magnetic_order": "none"}, "notes_on_the_results": {"notes": ["By Löwdin's projections in our DFT code, Au's d orbitals hold 9.69 electrons, and dxy + dx²−y² − (dxz + dyz)/2 − dz² is 0.00, with z along the axis of Vzz. These counts move charge from anions to cations, so they compare only between sites with like neighbours, and to about 0.03 electron. A positive imbalance makes Vzz more positive, but uneven p orbitals, which aren't counted, often outweigh it.", "The gradient at Pd1, Pd2, Pd3, Pd4 and Pd5 is what is left of large parts that cancel. In our repeats of gradients over 0.3 × 10²¹ V/m² that passed our other checks, our DFT code's and VASP's sizes differed by over a quarter at 3 of 36 sites of Pd.", "The gradient at Au is less sure than the known error says. Those of linear gold(I) were 11 to 38% too small, and those of square-planar gold(III) up to 1.9 mm/s off, most of all where the measured one is near zero.", "At Sc, Pd1, Pd2, Pd3, Pd4 and Pd5, a coarser mesh of k-points may change the gradient by up to a quarter, or by 0.04 × 10²¹ V/m² where it is small.", "Where the asymmetry is near 1, Vzz's sign and axis say little."]}, "run_times": {"this_property": ["Our DFT code, r²SCAN single point with electric field gradients (16 atoms, 768 k-points): 2.9 min on 4 vCPUs (Intel Xeon).", "Our DFT code, r²SCAN single point with electric field gradients on a coarser k-mesh as a check (16 atoms, 392 k-points): 1.9 min on 4 vCPUs (Intel Xeon).", "Our DFT code, r²SCAN single point (16 atoms, 864 k-points): 19 s on 16 vCPUs (AMD EPYC).", "Together these used 24 vCPU-minutes."]}}